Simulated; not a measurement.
{"formula": "SrCl2", "space_group": "Fm-3m", "property": "electronic permittivity and Born charges", "method": {"name": "HSE06 perturbation theory, with the ions held, on the structure from r²SCAN+rVV10", "program": "dft", "known_error": "In our tests of HSE06 on 19 crystals without moments, the electronic permittivity was typically 2% from the measured one, and at worst 35% too low."}, "notes": ["The indices and the reflectance, at normal incidence, hold well below the gap and above the vibrations, and the polarisability is by Clausius and Mossotti's relation.", "The structure's stability wasn't tested in HSE06.", "The remaining notes are on the crystal's structure and ground state.", "A real form can lie above another if it is made at high pressure or temperature. DFT can also misrank two forms, as r²SCAN puts rutile above anatase, and hcp Co above bcc.", "The gap of a halide in r²SCAN+rVV10 is typically 25 to 35% too narrow, by our tests."], "caution": "The crystal's structure or ground state is in some doubt; see the notes after the results.", "structure": {"cell": {"a": 6.951}, "sites": [["Sr", "4a", 0, 0, 0], ["Cl", "8c", 0.25, 0.25, 0.25]], "relaxed_in": "r²SCAN+rVV10", "starting_structure": "a measured one from the Crystallography Open Database"}, "values": {"electronic_permittivity": 2.75, "refractive_index": 1.66, "principal_refractive_indices": [1.66, 1.66, 1.66], "birefringence": 0.0, "reflectance_below_the_gap": 0.062, "electronic_polarisability_Å3_per_formula_unit": 7.4, "electronic_permittivity_tensor": [[2.75, 0, 0], [0, 2.75, 0], [0, 0, 2.75]], "born_charges_e": [{"site": "Sr", "mean": 2.47}, {"site": "Cl", "mean": -1.23}]}, "measured": ["Measured: electronic permittivity 2.72 (fluorite).", "Measured: electronic permittivity 2.7 (fluorite, 80 K).", "Measured: electronic permittivity 2.86 (Lorentz-oscillator analysis of infrared reflectivity).", "Measured: refractive index 1.65 (at 589 nm).", "Measured: refractive index 1.6."], "ground_state": {"method": "r²SCAN+rVV10", "program": "dft", "energy_above_hull_meV_per_atom": 9, "magnetic_order": "none"}, "notes_on_the_results": {"notes": ["The remaining notes are on the crystal's structure and ground state.", "The crystal lies 9 meV per atom above another structure of this formula, one built by analogy with a form of EuCl₂, in space group Pnma."]}, "run_times": {"this_property": ["HSE06 single point (3 atoms, 3×3×3 k-mesh): 4 s on 16 vCPUs (Intel Xeon).", "HSE06 DFPT permittivity and Born charges with their ground state (3 atoms, 3×3×3 k-mesh, further k-points of its own for the field's response): 6 s on 16 vCPUs (AMD EPYC).", "Together these used 2.7 vCPU-minutes."]}}